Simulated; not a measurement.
{"formula": "SnTa2O6", "space_group": "C2/c", "property": "Seebeck coefficient against doping and temperature", "of": {"carriers": "electrons"}, "method": {"name": "Boltzmann equation at a constant relaxation time, on HSE06's bands with spin–orbit coupling, as our own script fitted them to its levels and r²SCAN's", "program": "The DFT code and BoltzTraP2 26.3.1", "known_error": "In our only tests with gaps over 1 eV in r²SCAN, on three oxides and TiCoSb, whose gaps reach 2.2 eV, it fell short of all 14 measured coefficients, typically by a third. Our checks add no k-points between the lines that a note describes, so a value can occasionally be off by several times what they show, above all where many bands cross near an edge, as in a supercell."}, "notes": ["Each mass is that of one parabolic band with as many electrons and the same conductivity or Seebeck coefficient.", "The values without an axis are for grains of all orientations side by side. In so low a symmetry the axes are the conductivity's principal ones, which are found anew at each doping and temperature.", "While one sign of carrier conducts, the coefficient depends on how the relaxation time changes with energy, and not on its length. The second set of values has scattering in proportion to the density of states, which in doped crystals missed measurements by more, nearly always falling short, and sometimes had the wrong sign.", "The highest power factor is sought among the dopings of 10¹⁷ to 10²¹ per cm³ that give the coefficient the carriers' own sign, and leave the Fermi level within 0.5 eV of the gap.", "Doping only moves the Fermi level in the static crystal's bands, which is crude at 10²¹ per cm³. Phonon drag and polarons are left out, and whether the crystal can be so doped or so heated isn't calculated.", "The remaining notes are on the crystal's structure and ground state.", "The gap in r²SCAN is typically 20 to 30% too narrow, by our tests."], "values": {"net_doping_per_cm3": [1e+18, 1e+19, 1e+20, 1e+21], "seebeck_coefficient_microvolt_per_K": {"300 K": [-718, -520, -321, -123], "600 K": [-762, -564, -365, -164], "900 K": [-787, -589, -390, -190]}, "seebeck_coefficient_with_scattering_by_density_of_states_microvolt_per_K": {"300 K": [-709, -511, -313, -115], "600 K": [-758, -559, -361, -161], "900 K": [-788, -589, -391, -192]}, "seebeck_coefficient_by_axis_microvolt_per_K": {"best conducting": {"300 K": [-723, -524, -325, -124], "600 K": [-764, -566, -367, -165], "900 K": [-789, -590, -392, -191]}, "second": {"300 K": [-718, -520, -322, -127], "600 K": [-768, -569, -371, -170], "900 K": [-792, -594, -395, -194]}, "third": {"300 K": [-704, -506, -308, -109], "600 K": [-742, -543, -344, -139], "900 K": [-768, -569, -370, -169]}}, "conductivity_over_relaxation_time_1e18_per_ohm_m_s": {"300 K": [0.012, 0.12, 1.2, 11], "600 K": [0.01, 0.1, 0.99, 9.1], "900 K": [0.0082, 0.082, 0.82, 7.5]}, "conductivity_over_relaxation_time_by_axis_1e18_per_ohm_m_s": {"best conducting": {"300 K": [0.018, 0.18, 1.8, 17], "600 K": [0.015, 0.15, 1.5, 14], "900 K": [0.012, 0.12, 1.2, 11]}, "second": {"300 K": [0.013, 0.13, 1.3, 12], "600 K": [0.011, 0.11, 1.1, 10], "900 K": [0.0093, 0.093, 0.92, 8.6]}, "third": {"300 K": [0.0059, 0.058, 0.58, 5.0], "600 K": [0.0041, 0.041, 0.41, 3.5], "900 K": [0.0031, 0.031, 0.3, 2.7]}}, "fermi_level_above_the_conduction_band_bottom_eV": {"300 K": [-0.16, -0.1, -0.04, 0.04], "600 K": [-0.37, -0.25, -0.13, 0.01], "900 K": [-0.59, -0.41, -0.23, -0.03]}, "conductivity_mass_in_electron_masses": {"300 K": [2.3, 2.3, 2.3, 2.5], "600 K": [2.8, 2.8, 2.8, 3.1], "900 K": [3.4, 3.4, 3.5, 3.7]}, "seebeck_mass_in_electron_masses": {"300 K": [5.7, 5.7, 5.6, 4.6], "600 K": [4.0, 4.0, 4.0, 3.5], "900 K": [3.2, 3.2, 3.2, 2.9]}, "highest_power_factor_over_relaxation_time_1e10_W_per_m_K2_s": {"300 K": 20, "600 K": 25, "900 K": 27}, "doping_at_that_power_factor_per_cm3": {"300 K": 5e+20, "600 K": 7e+20, "900 K": 1e+21}, "seebeck_coefficient_at_that_power_factor_microvolt_per_K": {"300 K": -179, "600 K": -191, "900 K": -193}, "gap_of_these_bands_eV": 3.03}, "structure": {"cell": {"a": 17.264, "b": 4.87, "c": 5.556, "beta": 91.38}, "sites": [["Sn", "4e", 0, 0.2289, 0.25], ["Ta", "8f", 0.1699, 0.2434, 0.6635], ["O", "8f", 0.073, 0.08, 0.5945], ["O", "8f", 0.1442, 0.4594, 0.9279], ["O", "8f", 0.2188, 0.062, 0.3515]], "relaxed_in": "r²SCAN", "starting_structure": "a calculated one from the Materials Project"}, "ground_state": {"method": "r²SCAN", "program": "dft", "energy_above_hull_meV_per_atom": 0, "magnetic_order": "none"}, "notes_on_the_results": {"notes": ["The bands are r²SCAN's, corrected by a fit to HSE06's own levels at 39 k-points. Near the edges the fit misses a point that is left out of it by about 2 meV, on average.", "The bands have a gap of 3.03 eV, against a gap of 2.41 eV in r²SCAN with spin–orbit coupling.", "Within 0.3 eV of their bottom, the conduction bands have minima at a point near k = (0.94, 0.23, −0.1) (2 valleys) and at the zone-boundary point k = (1, 0, 0) (one valley, 0.18 eV higher). Here k is in the reciprocal axes of the conventional cell. Valleys with a barrier of under 15 meV between them count as one. Where two bands cross, the interpolation can make the crossing look like a valley.", "The sums count the calculated bands' states within 1.2 eV of the band edges, with BoltzTraP2's limit on the Fermi function's argument (fd._FD_XMAX) set to 60. For the second set, our script finds the mean squared velocity at each energy in bins of 0.005 meV, on up to eight randomly shifted k-meshes.", "BoltzTraP2 interpolated the bands from 1,097 k-points that symmetry leaves distinct, and misses further points near the edges by about 1 meV. The crystal's lattice planes lie up to 8.6 Å apart, so each k-point near a band edge was put on a line of 16 across the zone, at right angles to those planes. As a check, the sums were repeated with lines of half as many, and with a Fourier series that is smoother from one line to the next, each time with other random shifts. That changes the given tables of Seebeck coefficients and conductivities by 1% or less, with a coefficient's size taken as at least 86 μV/K and at most 500.", "The remaining notes are on the crystal's structure and ground state.", "The crystal's relaxation began in space group Cc with 18 atoms in the primitive cell, and ended within 0.03 Å of the higher symmetry of space group C2/c."]}, "run_times": {"this_property": ["r²SCAN+SOC single point with band energies, 15 runs (18 atoms, 36 k-points): from 54 s (bands at 65 k-points) to 7.6 min (bands at 92 k-points) on 16 vCPUs, summing to 48 min.", "Gaussian-process model of a hybrid's correction to the bands, 3 runs: 1 s each on 4 vCPUs (Intel Xeon), summing to 3 s.", "HSE06+SOC single point with band energies, 3 runs (18 atoms, 25 k-points, light settings): from 7.5 min (bands at 12 k-points) to 14 min (bands at 9 k-points) on 16 vCPUs, summing to 33 min.", "BoltzTraP2, band interpolation and Boltzmann transport, 3 runs (18 atoms, 8 bands): from 12 s (555 irreducible k-points) to 20 s (1,097 irreducible k-points) on 4 vCPUs (AMD EPYC), summing to 49 s.", "BoltzTraP2, band interpolation and search for valleys (18 atoms, 8 bands, 177 irreducible k-points): 2 s on 4 vCPUs (AMD EPYC).", "Together these used 22 vCPU-hours."]}}